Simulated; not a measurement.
{"formula": "TmMnO3", "space_group": "Pnma", "property": "magnetic ordering temperature, exchange couplings and magnons", "method": {"name": "r²SCAN+U (U = 1.7 eV on Mn) fit to collinear orders' energies, with a classical Monte Carlo", "program": "Our DFT code and UppASD 6.0.2", "known_error": "On oxides and fluorides with a U it was mostly too low, and came within a quarter of the measured ordering temperature for 7 of 9 in our first test but only 1 of 11 in a second, where it gave 0.1 to 2 times the measured one, and it was far too high for a ferromagnetic iodide."}, "notes": ["The couplings are from the energies of collinear orders, with the relaxed crystal held. 20 runs were made, in cells of up to 40 atoms. The k-meshes have 48 to 96 points.", "The Curie–Weiss temperature is much rougher than an ordering temperature, and can have the wrong sign where couplings compete.", "A coupling's neighbours are the number of such pairs that an atom of its first site has, on average.", "With the same couplings, quantum spins S would have mean-field and Curie–Weiss temperatures (S + 1)/S times as large as these classical ones.", "With a U the couplings and magnons may still be too strong. Classical spins order too low, which can hide that in the temperature.", "The remaining notes are on the crystal's structure and ground state.", "A real form can lie above another if it is made at high pressure or temperature. DFT can also misrank two forms, as r²SCAN puts rutile above anatase, and hcp Co above bcc.", "Tm is calculated as trivalent, with its 4f electrons held in the core, so their moment and levels are left out. Its PAW file is pslibrary's, regenerated with an added f projector that was set by agreement with VASP.", "Tm's empty 4f level may really lie below the conduction band, and narrow the gap.", "In our tests on oxides, the gap in r²SCAN with a U missed measured ones by 0.5 eV on average, and was about as often too wide as too narrow.", "r²SCAN+U can choose the wrong magnetic order, or give one to a crystal that really has none."], "caution": "Some of these results are doubtful; see the notes after them.", "values": {"curie_temperature_without_4f_moments_K": 84, "mean_field_temperature_without_4f_moments_K": 134, "curie_weiss_temperature_without_4f_moments_K": 134, "model_keeps_the_order": true, "magnon_bandwidth_meV": 36, "spin_wave_stiffness_meV_Å2": 30, "exchange_stiffness_pJ_per_m": 0.86, "mean_spins_with_what_they_induce_μB": {"Mn": 4.0}, "chief_couplings": [{"pair": "Mn–Mn", "distance_Å": 3.66, "neighbours": 2, "J_meV": 2.1}, {"pair": "Mn–Mn", "distance_Å": 3.89, "neighbours": 4, "J_meV": 8.1}, {"pair": "Mn–Mn", "distance_Å": 5.34, "neighbours": 4, "J_meV": -0.46}]}, "structure": {"cell": {"a": 5.778, "b": 7.32, "c": 5.205}, "sites": [["Tm", "4c", 0.0856, 0.25, 0.4806], ["Mn", "4a", 0, 0, 0], ["O", "4c", 0.4546, 0.25, 0.6239], ["O", "8d", 0.1713, 0.5581, 0.6978]], "relaxed_in": "r²SCAN+U (U = 1.7 eV on Mn)", "starting_structure": "a calculated one from the Materials Project"}, "measured": ["The measured magnetic order of its Mn atoms is antiferromagnetic, in an E-type pattern of the Mn moments, at 2 K, by neutron diffraction, on a powder (Pomjakushin et al., arXiv:0901.0787, 2009).", "The measured Néel temperature of its Mn atoms is 42 K, by neutron diffraction, on a powder (Pomjakushin et al., arXiv:0901.0787, 2009).", "A real order can be non-collinear, or repeat over a longer distance than any of the few arrangements that are calculated."], "ground_state": {"method": "r²SCAN+U", "program": "our DFT code", "energy_above_hull_meV_per_atom": 30, "magnetic_order_without_4f_moments": "ferromagnetic"}, "notes_on_the_results": {"notes": ["They are fitted to E = −Σ J e·e over pairs of unit vectors, so a positive J favours parallel spins. There are 7 couplings, out to 6.4 Å, which take in those of longer bonds. Of the couplings, 4 are too small to tell from none, and taken as none. The fit misses the energies by 1.2 meV per spin, where those energies span 38 meV per spin. So large a misfit could hide weak couplings that matter, so the results are rough. The 4f spins of Tm are left out, since those electrons are held in the core. So these results are for the other spins alone. In the real crystal the 4f spins couple to those, which can change the order, its temperature and its magnons, most where the other spins' own couplings are weak.", "All of one atom's couplings add up to: Mn +34.6 meV.", "In the model this order is stable against every small turn, so no spiral, canting or other order lies lower.", "The magnons are from linear spin-wave theory without anisotropy. Their stiffness is the geometric mean of three principal values that run from 7.9 to 63 meV Å².", "The remaining notes are on the crystal's structure and ground state.", "The crystal lies 30 meV per atom above another structure of this formula, one from the Materials Project in space group P6_3cm.", "The gap depends on the magnetic order: on the k-points of the final runs in r²SCAN+U, an order with opposed spins at +3.8 meV per Mn has a gap about 0.8 eV wider than the given order's."]}, "run_times": {"this_property": ["Our DFT code, r²SCAN+U single point, 19 runs (spin-polarised): from 14 s (20 atoms, 96 k-points) to 2.1 min (40 atoms, 50 k-points) on 16 vCPUs, summing to 13 min.", "Our DFT code, r²SCAN+U single point (20 atoms, 96 k-points, spin-polarised): 37 s on 4 vCPUs (AMD EPYC).", "UppASD, classical Heisenberg Monte Carlo temperature scan with the model's ground state and spin waves (4 spins and 20 couplings per cell, supercells of some thousands of spins): 24 s on 16 vCPUs (AMD EPYC).", "Together these used 3.6 vCPU-hours."]}}